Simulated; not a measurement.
{"formula": "LaGeTe3", "space_group": "P2_1/c", "property": "orbital make-up of the electronic states", "method": {"name": "r²SCAN+rVV10, with Löwdin's projections of the states", "program": "our DFT code", "known_error": "In our tests on 61 crystals, our DFT code and VASP agreed within 0.05 eV on a centre and 1 point on a share nine times in ten, but another choice of orbitals often changes a share by 10 to 60% of itself, and typically moves a centre by 0.1 eV, or by 0.3 for an early metal's d and 0.7 for a metal's p."}, "notes": ["Our DFT code projects the states on free atoms' orbitals, made orthogonal by Löwdin's method, and our own script averages over energy, so counts and shares are approximate.", "A shell's centre is the mean energy of the middle 80% of its filled states, over all its element's atoms, and its marks are the means around their 10% and 90% points. Its count includes its share of the bonds, so a formally empty shell has one too.", "Energies are from the valence-band top, and states are counted down to −12 eV, or −17 for La 5d, Ge 4s, Ge 4p, Te 5s and Te 5p. A shell may have gaps between its marks, so its centre is a mean and needn't be a level. Weight in a distant band can pull a mark far out, and the centre too.", "The shares of the highest filled and the lowest empty state are means over any states that are degenerate with them. Those within 0.3 eV can differ, since a flatter band nearby can outweigh that state.", "The rest of the states lies in shells that aren't named, such as most elements' outer s, or in no orbital, as between the atoms. Most metals' empty p shells aren't projected on, so their neighbours' counts and shares take in part of that weight.", "The d shell of La is wide enough to take in part of the neighbours' states, so its weight in the filled states can be too high.", "The f shell of La is empty in the free atom, so its count is mixed in from other states, and its weight in the filled states depends much on the projection.", "r²SCAN puts the empty f levels of La too low, so their share of the lowest empty states can be too high.", "These states are calculated without spin–orbit coupling, which would split Te 5p.", "The remaining notes are on the crystal's structure and ground state.", "Without spin–orbit coupling, a narrow gap in r²SCAN+rVV10 of a compound of Sb, Te, Hg or Tl can be too wide as well as too narrow.", "With spin–orbit coupling a gap in r²SCAN+rVV10 is usually too narrow, so it needn't be nearer the real one than the gap without."], "caution": "The crystal's structure or ground state is in some doubt; see the notes after the results.", "values": {"filled_shells": {"La 5d": {"electrons_per_atom": 1.8, "centre_eV": null, "lower_mark_eV": null, "upper_mark_eV": -0.8}, "La 4f": {"electrons_per_atom": 0.2, "centre_eV": -1.29, "lower_mark_eV": -3.8, "upper_mark_eV": -0.4}, "Ge 4s": {"electrons_per_atom": 1.4, "centre_eV": -9.16, "lower_mark_eV": -12.4, "upper_mark_eV": -4.9}, "Ge 4p": {"electrons_per_atom": 2.5, "centre_eV": null, "lower_mark_eV": null, "upper_mark_eV": -1.4}, "Te 5s": {"electrons_per_atom": 1.8, "centre_eV": -10.6, "lower_mark_eV": -11.9, "upper_mark_eV": -6.7}, "Te 5p": {"electrons_per_atom": 4.3, "centre_eV": -2.09, "lower_mark_eV": -4.3, "upper_mark_eV": -0.6}}, "shares_within_0.3_eV_of_the_valence_band_top_percent": {"Te 5p": 81, "Ge 4p": 7, "La 5d": 4, "La 4f": 2, "Te 5s": 2, "Ge 4s": 1, "the rest": 3}, "shares_within_0.3_eV_of_the_conduction_band_bottom_percent": {"Te 5p": 39, "Ge 4s": 21, "La 5d": 19, "La 4f": 10, "Ge 4p": 5, "Te 5s": 2, "the rest": 6}, "shares_of_the_highest_filled_state_percent": {"Te 5p": 85, "Ge 4p": 8, "Te 5s": 2, "La 5d": 1, "La 4f": 1, "the rest": 3}, "shares_of_the_lowest_empty_state_percent": {"Te 5p": 41, "Ge 4s": 21, "La 5d": 20, "La 4f": 6, "Te 5s": 3, "Ge 4p": 3, "the rest": 6}}, "structure": {"cell": {"a": 7.444, "b": 8.519, "c": 12.468, "beta": 124.4}, "sites": [["La", "4e", 0.2093, 0.1235, 0.2504], ["Ge", "4e", 0.1408, 0.5952, 0.066], ["Te", "4e", 0.0923, 0.1784, 0.9385], ["Te", "4e", 0.2912, 0.6927, 0.9358], ["Te", "4e", 0.4258, 0.033, 0.7839]], "relaxed_in": "r²SCAN+rVV10", "starting_structure": "a calculated one from the Alexandria database"}, "ground_state": {"method": "r²SCAN+rVV10", "program": "our DFT code", "energy_above_hull_meV_per_atom": 39, "magnetic_order": "none"}, "notes_on_the_results": {"notes": ["Part of La 5d lies far down, among the s bands, which pull its lower mark down to −8.9 eV, and can pull its centre too, which comes out at −2.54 eV, so neither is given as a value.", "Part of Ge 4p lies far down, among the s bands, which pull its lower mark down to −10.8 eV, and can pull its centre too, which comes out at −4.47 eV, so neither is given as a value.", "The remaining notes are on the crystal's structure and ground state.", "The ground state's band edges weren't searched for again with spin–orbit coupling, so its gap with that may be too wide."]}, "run_times": {"this_property": ["Our DFT code, r²SCAN+rVV10 single point with density of states (20 atoms, 36 k-points, 336-point k-mesh for the density of states): 94 s on 16 vCPUs (AMD EPYC)."]}}